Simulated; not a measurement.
{"formula": "Na2La2Ti3O10", "space_group": "I4/mmm", "property": "orbital make-up of the electronic states", "method": {"name": "r²SCAN, with Löwdin's projections of the states", "program": "our DFT code", "known_error": "In our tests on 61 crystals, our DFT code and VASP agreed within 0.05 eV on a centre and 1 point on a share nine times in ten, but another choice of orbitals often changes a share by 10 to 60% of itself, and typically moves a centre by 0.1 eV, or by 0.3 for an early metal's d and 0.7 for a metal's p."}, "notes": ["Our DFT code projects the states on free atoms' orbitals, made orthogonal by Löwdin's method, and our own script averages over energy, so counts and shares are approximate.", "A shell's centre is the mean energy of the middle 80% of its filled states, over all its element's atoms, and its marks are the means around their 10% and 90% points. Its count includes its share of the bonds, so a formally empty shell has one too.", "What a shell has below the lowest energy that is counted, as in the 2s bands of N, O and F, is left out, so its count can be short.", "Energies are from the valence-band top, and states are counted down to −12 eV. A shell may have gaps between its marks, so its centre is a mean and needn't be a level. Weight in a distant band can pull a mark far out, and the centre too.", "The shares of the highest filled and the lowest empty state are means over any states that are degenerate with them. Those within 0.3 eV can differ, since a flatter band nearby can outweigh that state.", "The rest of the states lies in shells that aren't named, such as most elements' outer s, or in no orbital, as between the atoms. Most metals' empty p shells aren't projected on, so their neighbours' counts and shares take in part of that weight.", "The d shell of La is wide enough to take in part of the neighbours' states, so its weight in the filled states can be too high.", "The f shell of La is empty in the free atom, so its count is mixed in from other states, and its weight in the filled states depends much on the projection.", "The remaining notes are on the crystal's structure and ground state.", "The gap in r²SCAN is typically 20 to 30% too narrow, by our tests."], "structure": {"cell": {"a": 3.843, "c": 28.59}, "sites": [["Na", "4e", 0, 0, 0.2886], ["La", "4e", 0, 0, 0.4246], ["Ti", "2a", 0, 0, 0], ["Ti", "4e", 0, 0, 0.1485], ["O", "4c", 0, 0.5, 0], ["O", "4e", 0, 0, 0.0674], ["O", "4e", 0, 0, 0.2092], ["O", "8g", 0, 0.5, 0.134]], "relaxed_in": "r²SCAN", "starting_structure": "a measured one from the Crystallography Open Database"}, "values": {"filled_shells": {"La 5d": {"electrons_per_atom": 1.1, "centre_eV": -2.66, "lower_mark_eV": -4.0, "upper_mark_eV": -0.8}, "La 4f": {"electrons_per_atom": 0.2, "centre_eV": -1.61, "lower_mark_eV": -3.5, "upper_mark_eV": -0.4}, "Ti 3d": {"electrons_per_atom": 2.0, "centre_eV": -2.93, "lower_mark_eV": -4.1, "upper_mark_eV": -1.3}, "O 2p": {"electrons_per_atom": 4.9, "centre_eV": -1.98, "lower_mark_eV": -3.8, "upper_mark_eV": -0.5}}, "shares_within_0.3_eV_of_the_valence_band_top_percent": {"O 2p": 95, "La 5d": 1, "La 4f": 1, "Ti 3d": 1, "the rest": 2}, "shares_within_0.3_eV_of_the_conduction_band_bottom_percent": {"Ti 3d": 91, "La 5d": 3, "O 2p": 3, "La 4f": 2}, "shares_of_the_highest_filled_state_percent": {"O 2p": 96, "La 4f": 3, "the rest": 1}, "shares_of_the_lowest_empty_state_percent": {"Ti 3d": 94, "La 5d": 3, "La 4f": 2}}, "ground_state": {"method": "r²SCAN", "program": "our DFT code", "energy_above_hull_meV_per_atom": 6, "magnetic_order": "none"}, "run_times": {"this_property": ["Our DFT code, r²SCAN single point with density of states (17 atoms, 7×7×7 k-mesh, 15×15×15 k-mesh for the density of states): 31 s on 16 vCPUs (AMD EPYC)."]}}